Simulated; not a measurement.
{"formula": "NdGaO3", "space_group": "Pnma", "property": "the electronic and static permittivities, Born charges and optical vibrations at Γ", "method": {"name": "the dielectric response, starting from the crystal as relaxed in B3LYP", "program": "our DFT code", "run_in": "B3LYP", "by_quantity": ["birefringence: B3LYP, of the electrons alone, at long wavelengths; in size", "refractive index: B3LYP, of the electrons alone, at long wavelengths"], "in_general": "Perturbation theory gives the electronic permittivity and, except in most magnets, the Born charges. Where it can't take the ground state's functional, another stands in. Harmonic vibrations give the ions' part. Against measurements, r²SCAN's electronic permittivity was typically 5% off (HSE06's 2%), at worst 31% high or 66% low, and the top frequency 3%. Across 120 crystals, r²SCAN's static permittivity was typically 4% off below 20, and 21% above. Our DFT code gives the electrons' response and force constants. A repeat uses VASP. Our own scripts take slopes where runs give only forces or Berry phases, impose symmetry and sum rules, find the modes, and apply Gonze and Lee's formulas.", "caveats": ["Our DFT code calculated the response to a field and the vibrations at Γ by perturbation theory in B3LYP, for the relaxed crystal. The force constants come from a coarser k-mesh than usual, and are corrected by the change that r²SCAN shows between the two. The field's k-mesh was a little too coarse. So the response is corrected by two thirds of the change that r²SCAN shows from that mesh to a converged one, since HSE06's electronic permittivity changed by about that share in our tests.", "Our PAW files hold the 4f electrons of Nd in the core, as those of a trivalent ion, so its 4f moments and levels are left out unless a method treats that shell by name."]}, "values": {"electronic_permittivity": 4.24, "static_permittivity": 21.8, "refractive_index": 2.059, "birefringence": 0.031, "lowest_optical_vibration_at_Γ_in_cm⁻¹": 91, "highest_vibration_at_Γ_without_the_longitudinal_shift_in_cm⁻¹": 661, "highest_vibration_at_Γ_with_the_longitudinal_shift_in_cm⁻¹": 661}, "structure": {"cell": {"a": 5.608, "b": 7.786, "c": 5.466}, "sites": [["Nd", "4c", 0.051, 0.25, 0.4878], ["Ga", "4a", 0, 0, 0], ["O", "4c", 0.4776, 0.25, 0.5847], ["O", "8d", 0.2076, 0.5452, 0.7086]], "relaxed_in": "B3LYP", "starting_structure": "a measured one from the Crystallography Open Database"}, "notes_on_the_results": {"notes": ["Our DFT code calculated the response to a field and the vibrations at Γ by perturbation theory in B3LYP, for the relaxed crystal. The force constants come from a coarser k-mesh than usual, and are corrected by the change that r²SCAN shows between the two. The field's k-mesh was a little too coarse. So the response is corrected by two thirds of the change that r²SCAN shows from that mesh to a converged one, since HSE06's electronic permittivity changed by about that share in our tests. Uncorrected, its mean is 4.23.", "Electronic permittivity ε∞, with the ions held: 4.25 along a, 4.17 along b and 4.30 along c, with a mean of 4.24. Well below the gap and above the vibrations, the mean gives a refractive index of 2.059, and the birefringence is 0.031.", "Born charges in e, as means over directions: Nd +3.99, Ga +3.41, O1 −2.47 (principal values −2.70, −2.67 and −2.04), O2 −2.47 (principal values −2.79, −2.38 and −2.23).", "Static permittivity, with the ions free and the cell held: 21.5 along a, 21.4 along b and 22.6 along c, with a mean of 21.8. Of the 17.6 that the ions add to the mean, 3.79 comes from the vibration at 274 cm⁻¹ (kinetic energy 55% O and 43% Ga), 1.95 from that at 270 cm⁻¹ (53% O and 43% Ga) and 1.90 from that at 253 cm⁻¹ (65% Ga and 35% O). The lowest vibration that adds 0.1 or more is at 115 cm⁻¹ (73% Nd and 25% Ga), and adds 0.11. The polar vibrations' mean frequency, weighted by what each adds and taken over inverse squares, is 232 cm⁻¹.", "Optical vibrations at Γ, without the longitudinal shift, run from 91 to 661 cm⁻¹, and number 57. The lowest one's kinetic energy is 87% Nd, and the highest one's 100% O. With the field that a long polar wave brings, the polar vibrations reach 620 cm⁻¹ at most, so the highest frequency is still the 661 of one that isn't polar."]}, "run_times": {"this_calculation": ["Our DFT code, B3LYP DFPT Γ-point phonons with their ground state (20 atoms, 3×3×3 k-mesh): 16 min on 16 vCPUs (AMD EPYC).", "Our DFT code, r²SCAN DFPT Γ-point phonons with their ground state, 2 runs (20 atoms): 83 s (3×3×3 k-mesh) and 2.0 min (36 k-points) on 16 vCPUs (AMD EPYC).", "Our DFT code, B3LYP single point (20 atoms, 18 k-points): 31 s on 16 vCPUs (AMD EPYC).", "Our DFT code, B3LYP DFPT permittivity and Born charges with their ground state (20 atoms, 18 k-points): 4.4 min on 16 vCPUs (Intel Xeon).", "Our DFT code, r²SCAN DFPT permittivity and Born charges with their ground state, 2 runs (20 atoms): 49 s (18 k-points) and 2.5 min (36 k-points, 144-point k-mesh for the field's response in a reduced basis) on 16 vCPUs (Intel Xeon).", "Together these used 7.2 vCPU-hours."]}}